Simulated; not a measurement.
{"formula": "LaAgMo2O8", "space_group": "I-4", "property": "piezoelectric response", "method": {"name": "r²SCAN, from the Berry phases and stresses of strained cells, the Born charges and the vibrations at Γ, at 0 K", "program": "dft", "known_error": "In our tests of r²SCAN on three crystals like wurtzite, d₃₃ was 2 to 20% from the measured one, and a soft crystal's coefficients, or those whose electrons' and atoms' parts largely cancel, can be much further off."}, "notes": ["The coefficients are the independent ones of one domain, in Voigt's notation, with x along a and y in the plane of a and b. e is for a held strain, and d for a free crystal. Both change sign in the inverted crystal.", "The remaining notes are on the crystal's structure and ground state.", "r²SCAN puts Cu's and Ag's filled d levels too high, so such a compound's gap is typically 0.8 to 1.5 eV too narrow, and can close."], "structure": {"cell": {"a": 5.372, "c": 11.588}, "sites": [["Ag", "2a", 0, 0, 0], ["La", "2c", 0, 0.5, 0.25], ["Mo", "2b", 0, 0, 0.5], ["Mo", "2d", 0, 0.5, 0.75], ["O", "8g", 0.1407, 0.2336, 0.4133], ["O", "8g", 0.1482, 0.7372, 0.832]], "relaxed_in": "r²SCAN", "starting_structure": "a calculated one from the Alexandria database"}, "values": {"largest_longitudinal_e_C_per_m2": 0.2, "largest_longitudinal_d_pC_per_N": 4.7, "largest_shear_d_pC_per_N": 10.6, "size_of_hydrostatic_d_pC_per_N": 0.0, "largest_longitudinal_g_mV_m_per_N": 40.5, "largest_thickness_coupling_k2_percent": 0.3, "largest_shear_thickness_coupling_k2_percent": 2.0, "largest_clamped_film_e31f_C_per_m2": 0.37, "largest_harvesting_figure_GPa": 1.2, "e_C_per_m2": {"e14": -0.1, "e15": -0.22, "e31": -0.08, "e36": 0.2}, "d_pC_per_N": {"d14": -4.4, "d15": -9.6, "d31": -2.7, "d36": 6.7}, "elastic_constants_GPa": {"C11": 127, "C12": 71.0, "C13": 56.9, "C33": 115, "C44": 22.8, "C66": 38.3, "C16": 11.0}}, "ground_state": {"method": "r²SCAN", "program": "dft", "energy_above_hull_meV_per_atom": 0, "magnetic_order": "none"}, "notes_on_the_results": {"notes": ["The longitudinal e is largest in size along (x, y, z) = (0.82, 0.00, 0.58), at −0.20 C/m². Of that, +0.07 comes from the electrons with the atoms held, and −0.27 from the atoms' shifts, to which the vibration at 131 cm⁻¹ (44% O, 43% La and 12% Mo, by kinetic energy) gives −0.35.", "A plate's most nearly longitudinal thickness vibration has a coupling k² of up to 0.3%, with the plate's normal along (x, y, z) = (0.04, 0.78, 0.62). Along it, the static permittivity with the cell held is 12.9, and the stiffness against stretching is 113 GPa. A shear thickness vibration's k² is up to 2.0%, with the normal along (x, y, z) = (−0.22, 0.98, 0.00). Its motion is along (x, y, z) = (0.00, 0.00, 1.00), with an e of 0.24 C/m² in size and a stiffness at zero field of 22.8 GPa. The static permittivity along that normal is 13.9.", "In a film that its substrate holds in the plane, the transverse coefficient e₃₁,f, which is the charge on its faces for a stretch in the plane, is up to 0.37 C/m² in size, with the film's normal along (x, y, z) = (0.18, 0.79, 0.59). With that normal, e₃₁,f is −0.37 C/m² for a stretch along (x, y, z) = (0.61, −0.56, 0.56), against −0.02 for one across that. Of the −0.37, −0.01 comes from the electrons with the atoms held, and −0.36 from the atoms' shifts, to which the vibration at 131 cm⁻¹ (44% O, 43% La and 12% Mo, by kinetic energy) gives −0.44. The harvesting figure e₃₁,f²/ε is up to 1.2 GPa, with the normal along (x, y, z) = (0.16, 0.75, 0.64), where the film's relative permittivity is 12.8.", "In size, the largest longitudinal d is 4.7 pC/N, along (x, y, z) = (−0.04, 0.82, 0.58). The largest voltage coefficient g of a plate with electrodes on its faces, which is d over the free crystal's permittivity, both along its normal, is 40.5 mV m/N, along (x, y, z) = (−0.04, 0.79, 0.61). The largest shear coefficient of any cut is 10.6 pC/N in size, with the field along (x, y, z) = (0.54, 0.84, 0.00), and the shear in the plane normal to the field. The crystal isn't polar, so an equal pressure on all sides gives no polarisation."]}, "run_times": {"this_property": ["r²SCAN DFPT Γ-point phonons, permittivity and Born charges with their ground state (12 atoms, 5×5×5 k-mesh, further k-points of its own for the field's response): 27 s on 16 vCPUs (AMD EPYC).", "r²SCAN single point with Berry-phase polarisation, 5 runs (12 atoms, 5×5×5 k-mesh): 16 to 35 s each on 4 vCPUs (Intel Xeon), summing to 2.3 min.", "Together these used 17 vCPU-minutes."]}}